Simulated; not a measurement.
{"formula": "BaAgScTe2Se", "space_group": "Cmcm", "property": "phonon spectrum", "method": {"name": "harmonic phonons by finite displacements in r²SCAN+rVV10", "program": "Our DFT code for the forces and phonopy 4.13 for the interpolation, with our own scripts for the force constants and sums", "known_error": "In our tests of r²SCAN, 11 of 136 crystals with a measured structure had an imaginary mode, and in 7 crystals whose lowest mode was at 20i to 73i cm⁻¹, VASP's lay within 9 cm⁻¹ of it."}, "notes": ["The force constants are from frozen waves at 6 distinct wavevectors, on a superlattice that is at least 8 Å across.", "The LO–TO splitting is from Born charges and ε∞ found by perturbation theory in our DFT code with r²SCAN.", "The optical frequencies at Γ are without the shift of the longitudinal modes.", "The zone's boundary is listed only where a wave doubles the cell.", "The dispersion's lines are in the reciprocal axes of the conventional cell, and run from Γ up to the wave that doubles the primitive cell. A point with * is interpolated, which is least sure for the lowest branches, and can make a real mode imaginary. At ζ = 0 the longitudinal modes have their shift for that direction. On a superlattice under 10 Å across, a low mode with * can be off by half or more, as one was in our test of HfVGe.", "A negative frequency is an imaginary one.", "Wavevectors q are in the reciprocal axes of the conventional cell. After ≡ comes the shortest equivalent one.", "The values leave out spin–orbit coupling.", "The remaining notes are on the crystal's structure and ground state.", "r²SCAN+rVV10 puts Cu's and Ag's filled d levels too high, so such a compound's gap is typically 0.6 to 1.1 eV too narrow, and can close.", "With spin–orbit coupling a gap in r²SCAN+rVV10 is usually too narrow, so it needn't be nearer the real one than the gap without."], "caution": "Some of these results are doubtful; see the notes after them.", "values": {"has_imaginary_modes": true, "most_imaginary_frequency_cm-1": -14, "most_imaginary_at": "Γ", "highest_frequency_cm-1": 237, "optical_frequencies_at_gamma_cm-1": [-14, 43, 48, 51, 56, 58, 60, 62, 73, 77, 81, 81, 87, 89, 90, 96, 97, 98, 118, 129, 132, 143, 143, 147, 149, 154, 156, 157, 172, 179, 182, 208, 219], "highest_longitudinal_frequency_at_gamma_cm-1": 237, "frequencies_at_zone_boundary_cm-1": {"q = (1/2, 1/2, 0)": [4, 45, 46, 50, 53, 58, 60, 70, 74, 76, 76, 79, 84, 85, 89, 91, 92, 94, 96, 107, 108, 111, 127, 144, 146, 146, 148, 150, 151, 153, 162, 165, 183, 187, 197, 211], "q = (1, 0, 0) ≡ (0, 1, 0)": [15, 35, 39, 42, 45, 46, 47, 50, 56, 59, 64, 68, 77, 79, 82, 83, 88, 89, 91, 99, 101, 120, 129, 136, 143, 143, 144, 148, 153, 154, 161, 172, 179, 182, 216, 236], "q = (0, 0, 1/2)": [29, 29, 31, 31, 49, 49, 54, 54, 58, 58, 71, 71, 81, 81, 91, 91, 94, 94, 94, 94, 113, 113, 139, 139, 143, 143, 150, 150, 157, 157, 171, 171, 181, 181, 216, 216], "q = (1, 0, 1/2) ≡ (0, 1, 1/2)": [38, 38, 42, 42, 50, 50, 51, 51, 62, 62, 72, 72, 81, 81, 84, 84, 88, 88, 95, 95, 108, 108, 138, 138, 143, 143, 149, 149, 155, 155, 158, 158, 181, 181, 226, 226], "q = (1/2, 1/2, 1/2)": [49, 49, 53, 53, 58, 58, 70, 70, 77, 77, 80, 80, 84, 84, 90, 90, 93, 93, 101, 101, 115, 115, 124, 124, 146, 146, 150, 150, 151, 151, 163, 163, 184, 184, 205, 205]}, "dispersion_cm-1": {"(ζ, 0, 0)": {"ζ = 0": [-14, 0, 0, 0, 43, 48, 51, 56, 58, 60, 62, 73, 77, 81, 82, 87, 89, 90, 96, 97, 98, 118, 129, 132, 143, 147, 149, 154, 156, 157, 170, 172, 179, 208, 219, 222], "ζ = 1/2*": [4, 45, 49, 50, 50, 58, 61, 67, 73, 77, 78, 81, 82, 83, 89, 91, 93, 94, 95, 105, 109, 111, 127, 145, 145, 146, 148, 149, 151, 153, 162, 165, 183, 187, 197, 211], "ζ = 1": [15, 35, 39, 42, 45, 46, 47, 50, 56, 59, 64, 68, 77, 79, 82, 83, 88, 89, 91, 99, 101, 120, 129, 136, 143, 143, 144, 148, 153, 154, 161, 172, 179, 182, 216, 236]}, "(0, ζ, 0)": {"ζ = 0": [-14, 0, 0, 0, 43, 48, 51, 56, 58, 60, 62, 73, 78, 81, 81, 87, 90, 96, 97, 98, 110, 118, 129, 132, 143, 143, 147, 151, 154, 156, 157, 173, 179, 182, 208, 237], "ζ = 1/2*": [5, 24, 25, 36, 39, 48, 53, 55, 55, 58, 62, 65, 79, 80, 84, 85, 85, 94, 98, 100, 103, 118, 130, 133, 143, 143, 146, 149, 154, 155, 159, 173, 179, 182, 212, 236], "ζ = 1": [15, 35, 39, 42, 45, 46, 47, 50, 56, 59, 64, 68, 77, 79, 82, 83, 88, 89, 91, 99, 101, 120, 129, 136, 143, 143, 144, 148, 153, 154, 161, 172, 179, 182, 216, 236]}, "(0, 0, ζ)": {"ζ = 0": [0, 0, 0, 43, 48, 50, 51, 56, 58, 62, 69, 73, 77, 81, 87, 89, 90, 93, 97, 98, 118, 129, 132, 139, 143, 143, 147, 149, 156, 157, 171, 172, 179, 182, 213, 219], "ζ = 1/4*": [15, 16, 29, 39, 44, 48, 50, 57, 59, 66, 71, 74, 77, 78, 87, 90, 91, 94, 96, 97, 115, 122, 136, 139, 143, 143, 148, 149, 156, 157, 171, 171, 180, 182, 214, 218], "ζ = 1/2": [29, 29, 31, 31, 49, 49, 54, 54, 58, 58, 71, 71, 81, 81, 91, 91, 94, 94, 94, 94, 113, 113, 139, 139, 143, 143, 150, 150, 157, 157, 171, 171, 181, 181, 216, 216]}}, "density_of_states": {"bin_width_cm-1": 20, "percent_of_modes": [1, 3, 16, 15, 20, 7, 4, 17, 6, 7, 3, 1], "percent_imaginary": "<0.1"}, "mean_frequency_cm-1": null, "zero_point_energy_meV_per_atom": null, "vibrational_entropy_J_per_K_mol_atoms": null, "isochoric_heat_capacity_J_per_K_mol_atoms": null}, "structure": {"cell": {"a": 4.347, "b": 14.564, "c": 10.768}, "sites": [["Ag", "4c", 0, 0.472, 0.25], ["Ba", "4c", 0, 0.7425, 0.25], ["Sc", "4a", 0, 0, 0], ["Te", "8f", 0, 0.3635, 0.0432], ["Se", "4c", 0, 0.0722, 0.25]], "relaxed_in": "r²SCAN+rVV10", "starting_structure": "a calculated one from the Open Quantum Materials Database"}, "ground_state": {"method": "r²SCAN+rVV10", "program": "our DFT code", "energy_above_hull_meV_per_atom": 46, "magnetic_order": "none"}, "notes_on_the_results": {"notes": ["There are imaginary modes at 1 of the 6 wavevectors that were calculated. The lowest calculated mode is 14i cm⁻¹ at Γ. It has 69% of its kinetic energy on Sc and 20% on Te. Sc moves furthest. So the crystal would probably distort at 0 K, unless zero-point motion prevents it. Heat can make such a structure stable, which harmonic phonons can't show.", "The sums over the modes don't count as values, since they need every mode to be real. With every imaginary mode taken as a real one of the same size, the sums over the zone give a mean frequency of 108 cm⁻¹, a zero-point energy of 20.1 meV per atom, and at 298 K an entropy of 44.5 and a heat capacity of 24.3 J/(K·mol of atoms)."]}, "run_times": {"this_property": ["Our DFT code, r²SCAN+rVV10 single point, 56 runs: from 10 s (12 atoms, 192 k-points) to 89 s (24 atoms, 96 k-points) on 16 vCPUs, summing to 50 min.", "Our DFT code, r²SCAN DFPT permittivity and Born charges with their ground state (12 atoms, 80 k-points, 675-point k-mesh for the density and further k-points of its own for the field's response): 3.0 min on 16 vCPUs (AMD EPYC).", "phonopy, phonon spectrum and thermal properties from given force constants (12 atoms): 2 s on 4 vCPUs (AMD EPYC).", "phonopy, phonon density of states from given force constants (12 atoms): 1 s on 4 vCPUs (AMD EPYC).", "phonopy, phonon dispersion from given force constants (12 atoms): 2 s on 4 vCPUs (AMD EPYC).", "Together these used 14 vCPU-hours."]}}